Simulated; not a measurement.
{"material": "amorphous TiO₂ on InGaSb₂", "family": "amorphous insulators on silicon, germanium and other cubic channels", "design": {"channel": "InGaSb2", "host": "Ti", "guest": null, "share": 0.4, "nitrogen": 0}, "what": "one periodic stack of amorphous TiO₂ and InGaSb₂(001), with two interfaces", "formula": "Ga24In24Ti56O124Sb40", "method": "A stack is periodic, with two abrupt interfaces on InGaSb₂(001), and has no native oxide, interlayer, hydrogen or fixed charge. Both of the channel's faces end in Ga and In. The insulator has just enough extra anions to take the electrons of the faces' cut bonds. The channel is an unstrained, ordered cell of eight atoms, and not a random alloy. The insulator was melted and quenched between the faces by the learned potential PET-MAD, with every mass set to 25 u, under restraints that keep the channel whole, its back bonds free of anions, the anions apart and the film unpolarised. Then r²SCAN relaxed it for up to about eight steps at one k-point, with the channel's inner planes held, and lined up the two sides by the potentials at their atoms. The insulator's edges are medians over 6 cells of the glass alone, which PET-MAD quenched and r²SCAN relaxed. They are from PBE0 with 1/ε∞ of exact exchange, in one snapshot of PET-MAD's zero-point and 300 K vibrations. The channel's edges are HSE06's at r²SCAN's lattice, with the valence edge raised as spin–orbit coupling raises r²SCAN's. The code is our DFT code, but for the channel's lattice and spin–orbit shift and the glass's ε∞, which are VASP's.", "check_against_measurements": {"summary": "This method failed its check, against internal photoemission from one group on 12 channels and photoemission from seven groups on silicon. Between channels, a change in the insulator's conduction edge over the channel's valence edge was 0.68 eV off (root mean square), where 0.5 was allowed and predicting no change gives 0.70. A change of insulator was 0.69 eV off for electrons, against 0.64, and 0.87 for holes, against 0.92. Without silica, both were about twice as far off as predicting no change. Against internal photoemission, the conduction edges of insulators other than silica lay 0.5 eV too low on silicon, on average, and 0.5 eV too high on germanium. Barriers for holes were 0.7 eV too high on average, and Al₂O₃'s and HfO₂'s on silicon 0.9 to 2.3 eV too high. Nine of the alloy channels weren't compared, SiGe among them. The channel's gap, which the barrier for electrons subtracts, is unchecked, as are the density, the permittivity and the bonds.", "properties": {}}, "caveats": ["The potential feels no long-range field, and it sets where the ions near the interface end up, and so the interface's dipole. Melting eight pairs again in r²SCAN moved their mean barriers by up to 0.7 eV, and the standard errors leave that out.", "A stack has a gap if r²SCAN gives it over 0.3 eV at its one k-point. The others are averaged in, and the mean is unsound if they are the majority.", "By our own rule, a cell is partly crystallised if its cations' strongest Bragg peak is over half a perfect crystal's. Glassy ones have 0.15 to 0.4 of it, and some lie between.", "The hybrid's gaps of these glasses can miss those of real films by about 2 eV either way. Silica's is 9.9 eV against a measured 8.9 (Afanas'ev and Stesmans, 2000)."], "caution": "Some of these results are doubtful; see the notes after them.", "this_stack": {"electron_barrier_ev": 1.595, "hole_barrier_ev": 2.945, "r2scan_gap_at_one_k_point_ev": 0.998}, "mean_of_all_stacks": {"electron_barrier_ev": 1.469, "hole_barrier_ev": 3.071, "percent_with_a_gap": 100.0}, "partly_crystallised": false, "strongest_bragg_peak_of_the_cations": 0.299, "mean_atom_of_the_channel_faces": {"bonds_to_insulator_anions": 2.0, "bonds_to_insulator_cations": 0.188, "bonds_along_the_face": 0.0, "share_with_under_four_bonds": 0.062}, "largest_force_left_ev_angstrom": 0.228, "quench_ps": 14.7, "structure_from_learned_potential": {"lattice_angstrom": [[12.697, 0.0, 0.0], [0.0, 12.697, 0.0], [0.0, 0.0, 32.687]], "sites_fractional": [["Ga", 0.993, 0.9952, 0.4701], ["In", 0.2068, 0.1937, 0.4893], ["Ga", 0.0168, 0.5265, 0.4803], ["In", 0.2625, 0.7758, 0.4828], ["Ga", 0.4828, 0.9646, 0.5061], ["In", 0.753, 0.2393, 0.5036], ["Ga", 0.5371, 0.5173, 0.4839], ["In", 0.7163, 0.7427, 0.4891], ["Sb", 0.1201, 0.3703, 0.4398], ["Sb", 0.3836, 0.1143, 0.4441], ["Sb", 0.1217, 0.8733, 0.4289], ["Sb", 0.3859, 0.622, 0.4404], ["Sb", 0.6288, 0.3639, 0.4418], ["Sb", 0.8675, 0.135, 0.4357], ["Sb", 0.599, 0.8822, 0.4416], ["Sb", 0.8745, 0.6365, 0.4389], ["Ga", 0.9976, 0.2532, 0.3898], ["In", 0.259, 0.009, 0.3875], ["Ga", 0.9957, 0.7468, 0.3876], ["In", 0.2493, 0.4961, 0.39], ["Ga", 0.4932, 0.2479, 0.393], ["In", 0.7443, 0.9981, 0.3899], ["Ga", 0.4965, 0.7504, 0.3901], ["In", 0.7507, 0.4978, 0.3905], ["Sb", 0.1164, 0.125, 0.3399], ["Sb", 0.3836, 0.375, 0.3399], ["Sb", 0.1164, 0.625, 0.3399], ["Sb", 0.3836, 0.875, 0.3399], ["Sb", 0.6164, 0.125, 0.3399], ["Sb", 0.8836, 0.375, 0.3399], ["Sb", 0.6164, 0.625, 0.3399], ["Sb", 0.8836, 0.875, 0.3399], ["Ga", 0.0, 0.0, 0.2913], ["In", 0.25, 0.25, 0.2913], ["Ga", 0.0, 0.5, 0.2913], ["In", 0.25, 0.75, 0.2913], ["Ga", 0.5, 0.0, 0.2913], ["In", 0.75, 0.25, 0.2913], ["Ga", 0.5, 0.5, 0.2913], ["In", 0.75, 0.75, 0.2913], ["Sb", 0.1164, 0.375, 0.2428], ["Sb", 0.3836, 0.125, 0.2428], ["Sb", 0.1164, 0.875, 0.2428], ["Sb", 0.3836, 0.625, 0.2428], ["Sb", 0.6164, 0.375, 0.2428], ["Sb", 0.8836, 0.125, 0.2428], ["Sb", 0.6164, 0.875, 0.2428], ["Sb", 0.8836, 0.625, 0.2428], ["Ga", 0.0, 0.25, 0.1942], ["In", 0.25, 0.0, 0.1942], ["Ga", 0.0, 0.75, 0.1942], ["In", 0.25, 0.5, 0.1942], ["Ga", 0.5, 0.25, 0.1942], ["In", 0.75, 0.0, 0.1942], ["Ga", 0.5, 0.75, 0.1942], ["In", 0.75, 0.5, 0.1942], ["Sb", 0.1164, 0.125, 0.1457], ["Sb", 0.3836, 0.375, 0.1457], ["Sb", 0.1164, 0.625, 0.1457], ["Sb", 0.3836, 0.875, 0.1457], ["Sb", 0.6164, 0.125, 0.1457], ["Sb", 0.8836, 0.375, 0.1457], ["Sb", 0.6164, 0.625, 0.1457], ["Sb", 0.8836, 0.875, 0.1457], ["Ga", 0.9968, 0.003, 0.0945], ["In", 0.2567, 0.2458, 0.0969], ["Ga", 0.0069, 0.4948, 0.0958], ["In", 0.2482, 0.754, 0.0958], ["Ga", 0.5037, 0.9996, 0.096], ["In", 0.7587, 0.2408, 0.0956], ["Ga", 0.4928, 0.5055, 0.0984], ["In", 0.7528, 0.7476, 0.0924], ["Sb", 0.1313, 0.3744, 0.0483], ["Sb", 0.3886, 0.125, 0.0438], ["Sb", 0.1168, 0.8798, 0.0453], ["Sb", 0.3797, 0.6271, 0.0474], ["Sb", 0.622, 0.3828, 0.0555], ["Sb", 0.8927, 0.1309, 0.0404], ["Sb", 0.6143, 0.8784, 0.0466], ["Sb", 0.8933, 0.616, 0.0454], ["Ga", 0.0353, 0.252, 0.9933], ["In", 0.2238, 0.0328, 0.9968], ["Ga", 0.9808, 0.7635, 0.9983], ["In", 0.2324, 0.5202, 0.9948], ["Ga", 0.5076, 0.2697, 0.0061], ["In", 0.7689, 0.9774, 0.998], ["Ga", 0.5275, 0.7212, 0.0018], ["In", 0.7292, 0.5189, 0.0016], ["O", 0.031, 0.3705, 0.7365], ["Ti", 0.5187, 0.7632, 0.8973], ["Ti", 0.255, 0.8564, 0.7783], ["O", 0.596, 0.7266, 0.5912], ["O", 0.0233, 0.7, 0.8589], ["O", 0.245, 0.2605, 0.837], ["Ti", 0.4338, 0.3548, 0.5627], ["O", 0.5276, 0.0022, 0.7185], ["Ti", 0.2112, 0.402, 0.851], ["Ti", 0.4832, 0.866, 0.7406], ["O", 0.9604, 0.2479, 0.5969], ["O", 0.7687, 0.0336, 0.8446], ["O", 0.2201, 0.8123, 0.8878], ["Ti", 0.5895, 0.5714, 0.8607], ["O", 0.8382, 0.8191, 0.8862], ["O", 0.0101, 0.4647, 0.6724], ["O", 0.9549, 0.9373, 0.7154], ["O", 0.7792, 0.9736, 0.9319], ["O", 0.7757, 0.3545, 0.5499], ["O", 0.8698, 0.8534, 0.9842], ["O", 0.8668, 0.4477, 0.8199], ["O", 0.4256, 0.8918, 0.8865], ["O", 0.0122, 0.7301, 0.7496], ["O", 0.0698, 0.5507, 0.7903], ["Ti", 0.8895, 0.6756, 0.8739], ["O", 0.0048, 0.9987, 0.9533], ["Ti", 0.5602, 0.0999, 0.5728], ["O", 0.7379, 0.9247, 0.6906], ["O", 0.62, 0.59, 0.8052], ["O", 0.6004, 0.7862, 0.7375], ["O", 0.0639, 0.0886, 0.6137], ["Ti", 0.8706, 0.9398, 0.6684], ["O", 0.108, 0.2657, 0.6687], ["O", 0.6054, 0.0479, 0.8877], ["Ti", 0.9127, 0.3576, 0.5557], ["O", 0.5152, 0.2953, 0.9529], ["O", 0.6104, 0.8627, 0.8667], ["O", 0.9191, 0.0227, 0.5593], ["O", 0.6678, 0.0153, 0.6098], ["O", 0.2337, 0.5726, 0.7337], ["Ti", 0.5664, 0.5939, 0.5702], ["O", 0.8208, 0.8258, 0.7634], ["O", 0.45, 0.0805, 0.5383], ["O", 0.4947, 0.2426, 0.5909], ["Ti", 0.913, 0.7517, 0.6264], ["O", 0.1549, 0.0285, 0.6899], ["O", 0.0157, 0.9644, 0.879], ["Ti", 0.6228, 0.3551, 0.7483], ["O", 0.9258, 0.9709, 0.8018], ["O", 0.8967, 0.276, 0.6774], ["Ti", 0.5029, 0.9878, 0.8516], ["O", 0.7708, 0.2199, 0.8203], ["Ti", 0.334, 0.6957, 0.7169], ["Ti", 0.0081, 0.1338, 0.5526], ["Ti", 0.8567, 0.103, 0.8033], ["Ti", 0.3624, 0.534, 0.8986], ["O", 0.9836, 0.1491, 0.8251], ["O", 0.8242, 0.8727, 0.6122], ["O", 0.4966, 0.7675, 0.9501], ["O", 0.8595, 0.7653, 0.6791], ["O", 0.6939, 0.4687, 0.8708], ["Ti", 0.6062, 0.0091, 0.6622], ["O", 0.2042, 0.5993, 0.5903], ["O", 0.9207, 0.4643, 0.5989], ["O", 0.5503, 0.2171, 0.7408], ["Ti", 0.4067, 0.1955, 0.6415], ["O", 0.6571, 0.5079, 0.5943], ["O", 0.8163, 0.6562, 0.6083], ["O", 0.2935, 0.9165, 0.8238], ["O", 0.6093, 0.4755, 0.7207], ["O", 0.8223, 0.6429, 0.826], ["O", 0.7944, 0.4872, 0.668], ["O", 0.8889, 0.0853, 0.6632], ["O", 0.0861, 0.4009, 0.8887], ["Ti", 0.0688, 0.5042, 0.6226], ["O", 0.6848, 0.4006, 0.794], ["O", 0.2006, 0.7212, 0.8059], ["Ti", 0.5066, 0.0915, 0.7654], ["O", 0.9543, 0.4382, 0.515], ["O", 0.4477, 0.6511, 0.8722], ["O", 0.0529, 0.188, 0.9012], ["O", 0.7485, 0.3132, 0.7216], ["O", 0.8783, 0.3153, 0.8796], ["O", 0.6559, 0.1485, 0.5393], ["Ti", 0.6579, 0.8699, 0.5898], ["Ti", 0.9893, 0.4394, 0.7849], ["O", 0.3848, 0.7794, 0.7672], ["Ti", 0.3358, 0.4765, 0.7575], ["O", 0.2261, 0.9451, 0.6056], ["O", 0.4333, 0.5918, 0.7413], ["O", 0.2339, 0.0007, 0.9321], ["O", 0.1814, 0.0543, 0.8592], ["O", 0.3085, 0.3997, 0.8891], ["Ti", 0.1659, 0.7, 0.8608], ["Ti", 0.1352, 0.3822, 0.6965], ["O", 0.8273, 0.117, 0.7495], ["O", 0.3162, 0.9542, 0.7405], ["Ti", 0.5805, 0.6138, 0.7266], ["O", 0.4266, 0.8016, 0.692], ["O", 0.4878, 0.0746, 0.6352], ["O", 0.6507, 0.6554, 0.0017], ["O", 0.9743, 0.358, 0.9632], ["O", 0.3853, 0.0722, 0.8568], ["O", 0.0106, 0.8804, 0.6422], ["O", 0.3369, 0.1555, 0.6948], ["O", 0.0811, 0.6221, 0.5166], ["Ti", 0.7692, 0.3636, 0.8456], ["O", 0.75, 0.8251, 0.5434], ["O", 0.5662, 0.1296, 0.8168], ["O", 0.6581, 0.2734, 0.8829], ["O", 0.5686, 0.9298, 0.5534], ["Ti", 0.0563, 0.0089, 0.8273], ["O", 0.4509, 0.3054, 0.6747], ["O", 0.2064, 0.7806, 0.5468], ["Ti", 0.1182, 0.9754, 0.6399], ["Ti", 0.4875, 0.7372, 0.64], ["Ti", 0.097, 0.0625, 0.9188], ["O", 0.6887, 0.4294, 0.9525], ["O", 0.5765, 0.862, 0.6425], ["Ti", 0.9318, 0.8874, 0.9299], ["O", 0.0797, 0.0724, 0.505], ["O", 0.1443, 0.2155, 0.5489], ["O", 0.1297, 0.1541, 0.9727], ["O", 0.0996, 0.5434, 0.9594], ["O", 0.2823, 0.2159, 0.6162], ["O", 0.3444, 0.4145, 0.599], ["O", 0.9253, 0.2221, 0.5235], ["Ti", 0.8795, 0.4148, 0.7013], ["Ti", 0.3066, 0.5508, 0.6223], ["O", 0.3893, 0.8004, 0.6023], ["O", 0.5699, 0.6498, 0.6744], ["Ti", 0.7321, 0.9297, 0.8826], ["O", 0.1161, 0.4028, 0.5864], ["Ti", 0.2478, 0.0724, 0.7287], ["O", 0.0644, 0.3481, 0.8176], ["O", 0.0105, 0.7743, 0.9419], ["O", 0.6764, 0.1298, 0.679], ["Ti", 0.7596, 0.5557, 0.7894], ["Ti", 0.9666, 0.8655, 0.7607], ["O", 0.2106, 0.7668, 0.7285], ["Ti", 0.599, 0.3758, 0.9186], ["Ti", 0.0982, 0.6898, 0.5628], ["Ti", 0.7517, 0.7835, 0.7215], ["O", 0.7309, 0.6394, 0.7405], ["O", 0.9823, 0.7857, 0.5672], ["O", 0.1791, 0.1012, 0.7788], ["O", 0.3449, 0.5512, 0.9505], ["O", 0.2708, 0.3605, 0.7261], ["O", 0.4532, 0.3825, 0.7585], ["O", 0.6389, 0.6743, 0.8915], ["O", 0.3224, 0.3074, 0.5343], ["O", 0.2831, 0.4659, 0.8071], ["O", 0.9077, 0.566, 0.9091], ["Ti", 0.2866, 0.9384, 0.8815], ["O", 0.5035, 0.9544, 0.794], ["O", 0.9132, 0.8912, 0.4952], ["Ti", 0.0059, 0.2789, 0.8637], ["O", 0.8683, 0.4893, 0.7484], ["O", 0.2271, 0.577, 0.874], ["O", 0.3613, 0.8861, 0.5158], ["O", 0.1027, 0.9037, 0.7892], ["Ti", 0.2214, 0.3059, 0.5794], ["O", 0.498, 0.4659, 0.5361], ["Ti", 0.7915, 0.5197, 0.6145], ["Ti", 0.9913, 0.1945, 0.645], ["Ti", 0.7942, 0.1798, 0.7012], ["Ti", 0.4025, 0.2735, 0.7247], ["Ti", 0.0092, 0.4684, 0.9305], ["Ti", 0.3067, 0.8697, 0.5707], ["Ti", 0.2748, 0.1328, 0.822], ["Ti", 0.8862, 0.8861, 0.549], ["O", 0.3736, 0.1486, 0.7717], ["O", 0.4455, 0.5983, 0.6015], ["O", 0.5042, 0.4711, 0.8934], ["O", 0.1985, 0.478, 0.6553], ["O", 0.3423, 0.6457, 0.6629], ["O", 0.0291, 0.6465, 0.6162], ["Ti", 0.6663, 0.1505, 0.8542], ["O", 0.6102, 0.6243, 0.5131], ["Ti", 0.1305, 0.6604, 0.7613]]}, "structure_after_r2scan": {"lattice_angstrom": [[12.697, 0.0, 0.0], [0.0, 12.697, 0.0], [0.0, 0.0, 32.687]], "sites_fractional": [["Ga", 0.9915, 0.9915, 0.47], ["In", 0.2018, 0.1887, 0.4886], ["Ga", 0.006, 0.5102, 0.4822], ["In", 0.2664, 0.7756, 0.4809], ["Ga", 0.4843, 0.9628, 0.5065], ["In", 0.7596, 0.2337, 0.5022], ["Ga", 0.5373, 0.5155, 0.4838], ["In", 0.7186, 0.7357, 0.4886], ["Sb", 0.1188, 0.3669, 0.4406], ["Sb", 0.3817, 0.1142, 0.4446], ["Sb", 0.1218, 0.8714, 0.429], ["Sb", 0.3878, 0.6213, 0.4404], ["Sb", 0.6302, 0.3614, 0.4435], ["Sb", 0.8705, 0.1323, 0.4346], ["Sb", 0.5999, 0.8774, 0.4426], ["Sb", 0.8766, 0.6336, 0.4396], ["Ga", 0.9988, 0.253, 0.3888], ["In", 0.2587, 0.0085, 0.3873], ["Ga", 0.9952, 0.7454, 0.3873], ["In", 0.2486, 0.4946, 0.3907], ["Ga", 0.4918, 0.2459, 0.3927], ["In", 0.7424, 0.9957, 0.3902], ["Ga", 0.4973, 0.7502, 0.3896], ["In", 0.751, 0.4968, 0.3909], ["Sb", 0.1164, 0.125, 0.3399], ["Sb", 0.3836, 0.375, 0.3399], ["Sb", 0.1164, 0.625, 0.3399], ["Sb", 0.3836, 0.875, 0.3399], ["Sb", 0.6164, 0.125, 0.3399], ["Sb", 0.8836, 0.375, 0.3399], ["Sb", 0.6164, 0.625, 0.3399], ["Sb", 0.8836, 0.875, 0.3399], ["Ga", 0.0, 0.0, 0.2913], ["In", 0.25, 0.25, 0.2913], ["Ga", 0.0, 0.5, 0.2913], ["In", 0.25, 0.75, 0.2913], ["Ga", 0.5, 0.0, 0.2913], ["In", 0.75, 0.25, 0.2913], ["Ga", 0.5, 0.5, 0.2913], ["In", 0.75, 0.75, 0.2913], ["Sb", 0.1164, 0.375, 0.2428], ["Sb", 0.3836, 0.125, 0.2428], ["Sb", 0.1164, 0.875, 0.2428], ["Sb", 0.3836, 0.625, 0.2428], ["Sb", 0.6164, 0.375, 0.2428], ["Sb", 0.8836, 0.125, 0.2428], ["Sb", 0.6164, 0.875, 0.2428], ["Sb", 0.8836, 0.625, 0.2428], ["Ga", 0.0, 0.25, 0.1942], ["In", 0.25, 0.0, 0.1942], ["Ga", 0.0, 0.75, 0.1942], ["In", 0.25, 0.5, 0.1942], ["Ga", 0.5, 0.25, 0.1942], ["In", 0.75, 0.0, 0.1942], ["Ga", 0.5, 0.75, 0.1942], ["In", 0.75, 0.5, 0.1942], ["Sb", 0.1164, 0.125, 0.1457], ["Sb", 0.3836, 0.375, 0.1457], ["Sb", 0.1164, 0.625, 0.1457], ["Sb", 0.3836, 0.875, 0.1457], ["Sb", 0.6164, 0.125, 0.1457], ["Sb", 0.8836, 0.375, 0.1457], ["Sb", 0.6164, 0.625, 0.1457], ["Sb", 0.8836, 0.875, 0.1457], ["Ga", 0.9987, 0.0022, 0.0946], ["In", 0.2587, 0.244, 0.0968], ["Ga", 0.0077, 0.4932, 0.0963], ["In", 0.2498, 0.7528, 0.0961], ["Ga", 0.505, 0.9976, 0.0966], ["In", 0.76, 0.2397, 0.0959], ["Ga", 0.4919, 0.5052, 0.0985], ["In", 0.7546, 0.7459, 0.0933], ["Sb", 0.1303, 0.3708, 0.0485], ["Sb", 0.3911, 0.1217, 0.0437], ["Sb", 0.1184, 0.8787, 0.0455], ["Sb", 0.3815, 0.6273, 0.0466], ["Sb", 0.6216, 0.3815, 0.0561], ["Sb", 0.894, 0.1293, 0.0402], ["Sb", 0.6166, 0.8771, 0.0466], ["Sb", 0.8928, 0.612, 0.0455], ["Ga", 0.0372, 0.2457, 0.9938], ["In", 0.2282, 0.0283, 0.9971], ["Ga", 0.9828, 0.7619, 0.0009], ["In", 0.2338, 0.5168, 0.9963], ["Ga", 0.5086, 0.2673, 0.007], ["In", 0.7736, 0.9741, 0.9986], ["Ga", 0.5323, 0.7202, 0.0018], ["In", 0.7281, 0.5148, 0.0019], ["O", 0.0382, 0.3664, 0.7369], ["Ti", 0.5195, 0.7567, 0.8972], ["Ti", 0.2536, 0.8508, 0.7774], ["O", 0.595, 0.7236, 0.5913], ["O", 0.0245, 0.6966, 0.8588], ["O", 0.2435, 0.2513, 0.837], ["Ti", 0.4376, 0.3505, 0.5631], ["O", 0.5301, 0.9929, 0.7188], ["Ti", 0.2148, 0.3927, 0.8515], ["Ti", 0.4847, 0.8573, 0.7406], ["O", 0.9713, 0.2451, 0.6007], ["O", 0.77, 0.0253, 0.846], ["O", 0.2213, 0.8057, 0.8871], ["Ti", 0.5913, 0.564, 0.8615], ["O", 0.84, 0.8101, 0.8874], ["O", 0.0171, 0.4545, 0.6717], ["O", 0.9535, 0.9239, 0.7148], ["O", 0.7792, 0.9655, 0.9326], ["O", 0.7847, 0.3713, 0.5715], ["O", 0.8697, 0.8466, 0.9854], ["O", 0.8661, 0.4409, 0.819], ["O", 0.4257, 0.8835, 0.8854], ["O", 0.0124, 0.7207, 0.7508], ["O", 0.0722, 0.5425, 0.7922], ["Ti", 0.8914, 0.6677, 0.8733], ["O", 0.0027, 0.9925, 0.9547], ["Ti", 0.5675, 0.0967, 0.5733], ["O", 0.7391, 0.9131, 0.6895], ["O", 0.6226, 0.5816, 0.8061], ["O", 0.6002, 0.7761, 0.7372], ["O", 0.0674, 0.0799, 0.6131], ["Ti", 0.8727, 0.9299, 0.6663], ["O", 0.1186, 0.2557, 0.6703], ["O", 0.6049, 0.04, 0.8884], ["Ti", 0.9204, 0.3555, 0.5602], ["O", 0.5162, 0.2894, 0.9534], ["O", 0.6116, 0.8553, 0.8664], ["O", 0.9204, 0.0146, 0.5616], ["O", 0.6722, 0.0082, 0.6105], ["O", 0.2363, 0.5648, 0.7347], ["Ti", 0.5654, 0.5907, 0.5701], ["O", 0.8201, 0.816, 0.7626], ["O", 0.462, 0.0846, 0.5364], ["O", 0.4997, 0.2391, 0.5918], ["Ti", 0.9047, 0.7323, 0.6244], ["O", 0.1541, 0.0207, 0.6888], ["O", 0.0155, 0.9525, 0.8809], ["Ti", 0.6277, 0.3458, 0.7469], ["O", 0.924, 0.9595, 0.8028], ["O", 0.9098, 0.2615, 0.6822], ["Ti", 0.5045, 0.9797, 0.8513], ["O", 0.7727, 0.2106, 0.821], ["Ti", 0.3349, 0.6882, 0.7173], ["Ti", 0.0065, 0.1269, 0.5551], ["Ti", 0.8574, 0.0928, 0.8044], ["Ti", 0.3646, 0.5264, 0.899], ["O", 0.9843, 0.1368, 0.8263], ["O", 0.8197, 0.8598, 0.612], ["O", 0.4972, 0.7641, 0.9498], ["O", 0.856, 0.749, 0.6777], ["O", 0.696, 0.4612, 0.8706], ["Ti", 0.6102, 0.0003, 0.6625], ["O", 0.2026, 0.5906, 0.592], ["O", 0.9412, 0.4675, 0.5977], ["O", 0.5539, 0.2088, 0.7414], ["Ti", 0.4138, 0.1908, 0.6409], ["O", 0.647, 0.5078, 0.5984], ["O", 0.8193, 0.6346, 0.6041], ["O", 0.2903, 0.9113, 0.8231], ["O", 0.6121, 0.4658, 0.7191], ["O", 0.8257, 0.6356, 0.8249], ["O", 0.8014, 0.4599, 0.6625], ["O", 0.8921, 0.0753, 0.6633], ["O", 0.0899, 0.3908, 0.8884], ["Ti", 0.0771, 0.4995, 0.6218], ["O", 0.6869, 0.3924, 0.7932], ["O", 0.2018, 0.7138, 0.8062], ["Ti", 0.509, 0.0833, 0.7655], ["O", 0.9268, 0.4206, 0.5119], ["O", 0.4488, 0.6439, 0.8727], ["O", 0.0478, 0.1787, 0.9024], ["O", 0.7528, 0.3025, 0.7213], ["O", 0.8801, 0.3103, 0.8793], ["O", 0.6672, 0.1531, 0.5432], ["Ti", 0.6586, 0.8637, 0.5896], ["Ti", 0.9902, 0.432, 0.7846], ["O", 0.3833, 0.7718, 0.767], ["Ti", 0.3399, 0.4687, 0.7581], ["O", 0.22, 0.9309, 0.6033], ["O", 0.4356, 0.5839, 0.7404], ["O", 0.2339, 0.9938, 0.932], ["O", 0.1792, 0.0473, 0.8587], ["O", 0.3119, 0.3908, 0.8891], ["Ti", 0.1677, 0.6928, 0.8608], ["Ti", 0.1411, 0.376, 0.6965], ["O", 0.8291, 0.1052, 0.7504], ["O", 0.316, 0.9476, 0.7398], ["Ti", 0.5822, 0.6042, 0.7247], ["O", 0.4269, 0.795, 0.6923], ["O", 0.4931, 0.0698, 0.635], ["O", 0.6533, 0.6524, 0.9976], ["O", 0.9794, 0.3508, 0.9618], ["O", 0.3839, 0.0626, 0.8565], ["O", 0.0068, 0.8742, 0.6409], ["O", 0.3418, 0.1486, 0.6945], ["O", 0.0674, 0.5986, 0.5217], ["Ti", 0.7695, 0.3556, 0.8452], ["O", 0.7483, 0.821, 0.5425], ["O", 0.5685, 0.1186, 0.8174], ["O", 0.6597, 0.2661, 0.8831], ["O", 0.5697, 0.9297, 0.5541], ["Ti", 0.0531, 0.9956, 0.8295], ["O", 0.4566, 0.2989, 0.6753], ["O", 0.2066, 0.7638, 0.5439], ["Ti", 0.1167, 0.9642, 0.6393], ["Ti", 0.4865, 0.7325, 0.6397], ["Ti", 0.0961, 0.0558, 0.9208], ["O", 0.6912, 0.4229, 0.9523], ["O", 0.5747, 0.8572, 0.6426], ["Ti", 0.933, 0.8782, 0.9312], ["O", 0.0726, 0.0713, 0.5061], ["O", 0.1437, 0.2097, 0.5488], ["O", 0.1318, 0.1473, 0.9726], ["O", 0.1046, 0.5363, 0.9581], ["O", 0.2882, 0.2048, 0.6154], ["O", 0.3492, 0.4065, 0.6001], ["O", 0.9112, 0.2168, 0.5303], ["Ti", 0.8882, 0.4044, 0.6999], ["Ti", 0.31, 0.5445, 0.6225], ["O", 0.3885, 0.7955, 0.6023], ["O", 0.5703, 0.6432, 0.6731], ["Ti", 0.7335, 0.9202, 0.8836], ["O", 0.1243, 0.3955, 0.5858], ["Ti", 0.2491, 0.0662, 0.7269], ["O", 0.0603, 0.3376, 0.8172], ["O", 0.0134, 0.7684, 0.9444], ["O", 0.6807, 0.12, 0.6801], ["Ti", 0.7606, 0.5476, 0.7889], ["Ti", 0.9651, 0.856, 0.7607], ["O", 0.21, 0.7584, 0.7288], ["Ti", 0.6005, 0.368, 0.9193], ["Ti", 0.0939, 0.6799, 0.5633], ["Ti", 0.7523, 0.774, 0.7201], ["O", 0.7307, 0.6297, 0.74], ["O", 0.9786, 0.7751, 0.5663], ["O", 0.1835, 0.0966, 0.7765], ["O", 0.3473, 0.5404, 0.9508], ["O", 0.2762, 0.3541, 0.7267], ["O", 0.4573, 0.3758, 0.7584], ["O", 0.6405, 0.6677, 0.8919], ["O", 0.3266, 0.2999, 0.5348], ["O", 0.2887, 0.4573, 0.808], ["O", 0.9111, 0.5585, 0.908], ["Ti", 0.2874, 0.9334, 0.8812], ["O", 0.5033, 0.9454, 0.7942], ["O", 0.9124, 0.8885, 0.4956], ["Ti", 0.0068, 0.2707, 0.864], ["O", 0.8711, 0.48, 0.7469], ["O", 0.2296, 0.5701, 0.8744], ["O", 0.3598, 0.8866, 0.5166], ["O", 0.1016, 0.8965, 0.7892], ["Ti", 0.2268, 0.296, 0.5791], ["O", 0.499, 0.4615, 0.5357], ["Ti", 0.7904, 0.4909, 0.6089], ["Ti", 0.0017, 0.1844, 0.6474], ["Ti", 0.7992, 0.1691, 0.7022], ["Ti", 0.4058, 0.2663, 0.725], ["Ti", 0.0135, 0.4613, 0.93], ["Ti", 0.3022, 0.8561, 0.5694], ["Ti", 0.2737, 0.1234, 0.8212], ["Ti", 0.8852, 0.8789, 0.549], ["O", 0.3777, 0.1422, 0.772], ["O", 0.4419, 0.5954, 0.5998], ["O", 0.5064, 0.4632, 0.8937], ["O", 0.2058, 0.4693, 0.656], ["O", 0.344, 0.6406, 0.6627], ["O", 0.0318, 0.6438, 0.618], ["Ti", 0.6674, 0.1417, 0.8554], ["O", 0.6131, 0.6192, 0.5133], ["Ti", 0.1314, 0.6514, 0.7621]]}, "definitions": "The barrier for holes is the channel's valence edge less the insulator's, and that for electrons is the insulator's conduction edge less the channel's. By our own rule, the glass's valence edge passes over one filled level for every 20 anions, which in oxides usually puts it 0.2 to 0.7 eV under the highest, and with nitrogen can put it further. Its conduction edge passes over up to as many empty levels that are spread over fewer than ten atoms.", "notes_on_the_results": {"caveats": ["The channel has next to no gap in this calculation, and any that the real one has would lower the barrier for electrons."]}, "run_times": ["r²SCAN and HSE06 on the channel's crystal in our DFT code (8 atoms): 296 s on 16 vCPUs (Intel Xeon).", "melt, quench and vibrations of the glass with PET-MAD, 6 runs (105 atoms): 1,273 to 3,228 s each on 4 vCPUs (AMD EPYC, Intel Xeon).", "r²SCAN relaxation of the glass in our DFT code, 6 runs (105 atoms): 143 to 1,404 s each on 16 vCPUs (AMD EPYC, Intel Xeon).", "levels of the glass in our DFT code, once with HSE06 and twice with dielectric-dependent PBE0, 6 runs (105 atoms): 282 to 732 s each on 16 vCPUs (AMD EPYC).", "melt and quench of the insulator on the channel with PET-MAD, 10 runs (268 atoms): 802 to 1,639 s each on 16 vCPUs (AMD EPYC, Intel Xeon).", "r²SCAN relaxation of the stack in our DFT code, 10 runs (268 atoms): 388 to 1,316 s each on 16 vCPUs (AMD EPYC, Intel Xeon)."]}